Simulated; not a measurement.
{"formula": "Cu8Sb", "space_group": "I4/mmm", "property": "Bader charges", "method": {"name": "r²SCAN, with Bader's analysis of the density", "program": "our DFT code", "known_error": "In our tests on over 100 crystals, our DFT code's and VASP's mean charges of an element differed by 0.01 e in the median, and by about 0.3 e at most, in perchlorates, where our DFT code's match a calculation with all the electrons."}, "notes": ["A Bader charge is not an oxidation state: in a salt it's usually smaller, and in an alloy it also counts how the atoms share the space.", "Our own script averages the atoms' charges, and gives any maximum of the density on a bond between two like atoms of a non-metal or metalloid to those atoms.", "Electrons between the atoms, as in an electride, count as an atom's unless the density has a maximum there.", "The values leave out spin–orbit coupling."], "values": {"mean_charges_e": {"Cu": 0.0, "Sb": 0.01}, "mean_basin_volumes_Å3": {"Cu": 11.9, "Sb": 18.6}}, "structure": {"cell": {"a": 7.815, "c": 3.741}, "sites": [["Cu", "8h", 0.3256, 0.3256, 0], ["Cu", "8i", 0.3417, 0, 0], ["Sb", "2a", 0, 0, 0]], "relaxed_in": "r²SCAN", "starting_structure": "a calculated one from the Alexandria database"}, "ground_state": {"method": "r²SCAN", "program": "our DFT code", "energy_above_hull_meV_per_atom": 63, "magnetic_order": "none"}, "run_times": {"this_property": ["Our DFT code, r²SCAN single point with Bader charges (9 atoms, 1,029 k-points): 68 s on 4 vCPUs (Intel Xeon)."]}}